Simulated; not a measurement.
{"formula": "La2MgFeO6", "space_group": "C2/m", "property": "magnetic ground state among collinear orders", "method": {"name": "r²SCAN+U (U = 2.5 eV on Fe)", "program": "dft", "known_error": "On oxides and halides with a U in our tests, it told rightly whether a magnet has a net moment or is an antiferromagnet in 158 of 184, missed measured ordered moments by 0.3 μB on average, and gave an order to 10 of 11 that really have none. Its competing phases and elements may have used any of our builds. Put on one zero, their energies agreed within 0.13 meV per atom in nine of ten, but about one magnetic run in fifty ended in another state."}, "notes": ["The moments are spins alone, and a site's is that within a sphere whose radius is about 0.4 of its atom's shortest bond.", "A label such as O1 counts that element's sites, in the structure's order.", "In our tests on oxides, the gap in r²SCAN with a U missed measured ones by 0.5 eV on average, and was about as often too wide as too narrow."], "caution": "Some of these results are doubtful; see the notes after them.", "structure": {"cell": {"a": 9.619, "b": 5.406, "c": 5.503, "beta": 123.24}, "sites": [["La", "4i", 0.2472, 0, 0.7437], ["Mg", "2a", 0, 0, 0], ["Fe", "2d", 0, 0.5, 0.5], ["O", "4i", 0.2471, 0, 0.1685], ["O", "8j", 0.0422, 0.2588, 0.3063]], "relaxed_in": "r²SCAN+U (U = 2.5 eV on Fe)", "starting_structure": "a calculated one from the Materials Project"}, "values": {"magnetic_order": "antiferromagnetic", "kind_of_order_is_decided_in_this_method": true, "net_moment_μB_per_formula_unit": 0.0, "site_moments_μB": {"Fe": [3.31, -3.31], "O1": [0.12, -0.12]}, "list_of_orders_from_another_structure_or_filling": [{"order": "parallel spins", "energy_meV_per_magnetic_atom": 0}, {"order": "spins opposed in 1/6 of the Fe–Fe pairs at 5.48 Å", "energy_meV_per_magnetic_atom": 13.5}, {"order": "spins opposed in 1/3 of the Fe–Fe pairs at 5.48 Å", "energy_meV_per_magnetic_atom": 26}, {"order": "the ground state's order (spins opposed in 2/3 of the Fe–Fe pairs at 5.48 Å)", "energy_meV_per_magnetic_atom": 69}, {"order": "spins opposed in all of the Fe–Fe pairs at 5.48 Å", "energy_meV_per_magnetic_atom": 74}]}, "ground_state": {"method": "r²SCAN+U", "program": "dft", "energy_above_hull_meV_per_atom": 15}, "notes_on_the_results": {"notes": ["By their coarse meshes of k-points, the list's energies can be several meV off.", "The runs in the list of orders had another structure, spin state or filling of the orbitals than the ground state, so their energies don't measure the coupling of its spins.", "The crystal's relaxation began in space group R-3 with 10 atoms in the primitive cell, and didn't keep that symmetry.", "Spins are opposed in all of the Fe–Fe pairs at 5.41 Å and in 2/3 at 5.51 Å. The spins form alternating (−1 1 1) layers, 3.9 Å apart.", "This is the lowest state found from eight collinear starts. The list's distances and energies, per Fe, are from rougher runs with fewer k-points, on the structure to which parallel spins first relaxed. With the two compared states relaxed and with the full k-points, this state lies 6.1 meV per Fe below parallel spins. The list leaves out the state without moments, which lies at +1887.", "This order ends lower than in the list, after a relaxation that strains the crystal by up to 3.6% and shifts atoms by up to 0.27 Å.", "Parallel spins gain 149 meV per Fe on leaving the crystal's symmetry, under which the electrons share a degenerate level's orbitals equally. That comes from filling some of those orbitals rather than others, together with the distortion, and mostly from the filling if the atoms hardly move. The comparison of the orders allows for it.", "The electrons with a U may settle in several states, and this is the lowest that a search found in this cell."]}}